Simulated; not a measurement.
{"formula": "KHf2(PO4)3", "space_group": "R-3c", "property": "elastic stiffness", "method": {"name": "r²SCAN, from the stresses under strains of about 1% with the atoms relaxed, at 0 K", "program": "dft", "known_error": "In our tests of r²SCAN on semiconductors and insulators without moments, the bulk modulus was typically 6% from the measured one (167 crystals), and the shear modulus 4%, mostly too high (57)."}, "notes": ["The constants are the independent ones, in Voigt's notation, with x along a and y in the plane of a and b.", "The first three moduli are a polycrystal's, as Hill's means of Reuss's and Voigt's bounds, and they give the sound speeds and the Debye temperature. The hydrostatic bulk modulus is a single crystal's, in the limit of zero pressure. The minimum conductivity is Cahill's estimate of what vibrations alone would carry in the same solid fully disordered, at high temperature, and isn't the crystal's.", "An elastically stable crystal can still have unstable vibrations.", "The values leave out spin–orbit coupling.", "The remaining notes are on the crystal's structure and ground state.", "The gap in r²SCAN is typically 20 to 30% too narrow, by our tests."], "structure": {"cell": {"a": 8.73, "c": 23.877}, "sites": [["K", "6b", 0, 0, 0], ["Hf", "12c", 0, 0, 0.1494], ["P", "18e", 0.287, 0, 0.25], ["O", "36f", 0.0258, 0.1982, 0.9041], ["O", "36f", 0.0431, 0.2103, 0.1987]], "relaxed_in": "r²SCAN", "starting_structure": "a calculated one from the Materials Cloud three-dimensional crystals database, as copied in the data set Massive Atomic Diversity"}, "values": {"bulk_modulus_GPa": 129, "shear_modulus_GPa": 53.5, "young_modulus_GPa": 141, "poisson_ratio": 0.32, "elastically_stable": true, "elastic_constants_GPa": {"C11": 193, "C12": 97.1, "C13": 103, "C33": 173, "C44": 75.8, "C14": -15.6}, "density_g_per_cm3": 4.3, "hydrostatic_bulk_modulus_GPa": 129, "bulk_modulus_bounds_GPa": [129, 129], "shear_modulus_bounds_GPa": [50.0, 56.9], "universal_anisotropy_index": 0.69, "bulk_over_shear_modulus": 2.42, "young_moduli_along_x_y_z_GPa": [116, 116, 99.7], "linear_compressibilities_along_x_y_z_per_TPa": [2.42, 2.42, 2.91], "longitudinal_sound_speed_km_per_s": 6.83, "transverse_sound_speed_km_per_s": 3.52, "mean_sound_speed_km_per_s": 3.95, "debye_temperature_K": 481, "minimum_lattice_thermal_conductivity_W_per_m_K": 1.3}, "measured": ["Measured: density 4.39 g/cm³ (single crystal, X-ray density, X-ray diffraction).", "Measured: density 4.4 g/cm³ (single crystal, directly measured density)."], "ground_state": {"method": "r²SCAN", "program": "dft", "energy_above_hull_meV_per_atom": 0, "magnetic_order": "none"}, "run_times": {"this_property": ["r²SCAN relaxation in a fixed cell for the elastic constants, 4 runs (36 atoms, 50 k-points): from 18 s (4 steps) to 97 s (6 steps) on 16 vCPUs, summing to 4.1 min.", "r²SCAN relaxation in a fixed cell for the elastic constants (36 atoms, 50 k-points, 6 steps): 4 s on one H100 GPU.", "Together these used 65 vCPU-minutes and 4 s of an H100."]}}